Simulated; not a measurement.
{"formula": "KHg(CN)2Cl·H2O", "space_group": "Pnma", "property": "effective masses", "method": {"name": "r²SCAN+rVV10 without spin–orbit coupling or phonons, as the bare bands' conductivity masses, averaged over each edge's carriers at 300 K", "program": "The DFT code and BoltzTraP2 26.3.1", "known_error": "In our tests against HSE06 with spin–orbit coupling, r²SCAN's mean masses were 8% off for the electrons of 12 semiconductors and 13% off for the holes of nine, which were mostly too light."}, "notes": ["A carrier's mass is the harmonic mean over directions.", "The distance to the next band is the least at one k-point, among the states within 0.1 eV of the edge.", "Spin–orbit coupling on its heavy atoms can change the masses markedly.", "Values are capped at 50 mₑ. A heavier mass is only rough, and the interpolation's noise can make it far too light.", "Coordinates of k are in the reciprocal axes of the conventional cell.", "The remaining notes are on the crystal's structure and ground state.", "The gap in r²SCAN+rVV10 is typically 20 to 30% too narrow, by our tests.", "With spin–orbit coupling a gap in r²SCAN+rVV10 is usually too narrow, so it needn't be nearer the real one than the gap without."], "values": {"electron_mass_mₑ": 0.75, "electron_masses_by_direction_mₑ": {"along a": 0.46, "along b": 0.54, "along c": "over 50"}, "electron_density_of_states_mass_mₑ": 1.7, "effective_density_of_conduction_states_at_300_K_per_cm3": 5.6e+19, "conduction_bottom_at": "zone-boundary point k = (0, 0.5, 0.5)", "distance_to_the_next_conduction_band_eV": 0.0, "hole_mass_mₑ": 0.89, "hole_masses_by_direction_mₑ": {"along b": 0.59, "along a": 0.61, "along c": "over 50"}, "hole_density_of_states_mass_mₑ": 1.6, "effective_density_of_valence_states_at_300_K_per_cm3": 4.9e+19, "valence_top_at": "Γ", "distance_to_the_next_valence_band_eV": 0.0}, "structure": {"cell": {"a": 8.884, "b": 4.156, "c": 18.402}, "sites": [["K", "4c", 0.2162, 0.25, 0.0192], ["Hg", "4c", 0.0199, 0.25, 0.746], ["C", "4c", 0.0468, 0.25, 0.6357], ["C", "4c", 0.4888, 0.25, 0.6441], ["O", "4c", 0.2249, 0.25, 0.4286], ["N", "4c", 0.0635, 0.25, 0.5733], ["N", "4c", 0.4675, 0.25, 0.582], ["H", "4c", 0.1172, 0.25, 0.4349], ["H", "4c", 0.239, 0.25, 0.376], ["Cl", "4c", 0.2343, 0.25, 0.2573]], "relaxed_in": "r²SCAN+rVV10", "starting_structure": "a calculated one from the Materials Cloud three-dimensional crystals database, as copied in the data set Massive Atomic Diversity"}, "ground_state": {"method": "r²SCAN+rVV10", "program": "dft", "energy_above_hull_meV_per_atom": 298, "magnetic_order": "none"}, "notes_on_the_results": {"notes": ["Electrons, whose edge lies at the zone-boundary point k = (0, 0.5, 0.5): 0.46 mₑ along a, 0.54 along b and 2400 along c, with a harmonic mean of 0.75. Their density-of-states mass, with all bands and valleys, is 1.71 mₑ. Two bands meet at the edge, to within 5 meV.", "Holes, whose edge lies at Γ: 0.59 mₑ along b, 0.61 along a and 62 along c, with a harmonic mean of 0.89. Their density-of-states mass, with all bands and valleys, is 1.57 mₑ. At the edge's own wavevector, the next band lies 0.02 eV lower. Among the states within 0.1 eV of the edge, that vertical distance falls to zero."]}, "run_times": {"this_property": ["r²SCAN+rVV10 single point with band energies, 6 runs (40 atoms, 18 k-points): from 6 s (bands at 1 k-point) to 99 s (bands at 320 k-points) on 16 vCPUs (AMD EPYC), summing to 4.6 min.", "BoltzTraP2, band interpolation and Boltzmann transport (40 atoms, 6 bands, 376 irreducible k-points): 4 s on 4 vCPUs (Intel Xeon).", "Together these used 74 vCPU-minutes."]}}